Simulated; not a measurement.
{"formula": "Pr3Si2O7Cl3", "space_group": "P2_1", "property": "elastic stiffness", "method": {"name": "r²SCAN, from the stresses under strains of about 1% with the atoms relaxed, at 0 K", "program": "our DFT code", "known_error": "In our tests of r²SCAN on semiconductors and insulators without moments, the bulk modulus was typically 6% from the measured one (167 crystals), and the shear modulus 4%, mostly too high (57)."}, "notes": ["The constants are the independent ones, in Voigt's notation, with x along a and y in the plane of a and b.", "The first three moduli are a polycrystal's, as Hill's means of Reuss's and Voigt's bounds, and they give the sound speeds and the Debye temperature. The hydrostatic bulk modulus is a single crystal's, in the limit of zero pressure. The minimum conductivity is Cahill's estimate of what vibrations alone would carry in the same solid fully disordered, at high temperature, and isn't the crystal's.", "An elastically stable crystal can still have unstable vibrations.", "With 4f held in the core, any softening from those electrons' order or their response to a strain is left out. In our tests on 19 such crystals of trivalent lanthanides, eight of them elements, the bulk modulus was typically 4% from the measured one.", "The remaining notes are on the crystal's structure and ground state.", "Pr is calculated as trivalent, with its 4f electrons held in the core, so their moment and levels are left out. Its PAW file is pslibrary's, regenerated with an added f projector that was set by agreement with VASP.", "Pr's filled 4f level can really lie above the anions' bands, and narrow the gap greatly.", "The gap in r²SCAN is usually too narrow, unless a real 4f level lies inside it."], "values": {"bulk_modulus_GPa": 91.1, "shear_modulus_GPa": 46.9, "young_modulus_GPa": 120, "poisson_ratio": 0.28, "elastically_stable": true, "elastic_constants_GPa": {"C11": 152, "C12": 62.7, "C13": 63.2, "C22": 148, "C23": 55.4, "C33": 158, "C44": 47.5, "C55": 51.6, "C66": 44.3, "C15": -2.3, "C25": 3.6, "C35": 2.1, "C46": 2.6}, "density_g_per_cm3": 4.81, "hydrostatic_bulk_modulus_GPa": 91.0, "bulk_modulus_bounds_GPa": [91.0, 91.1], "shear_modulus_bounds_GPa": [46.8, 47.1], "universal_anisotropy_index": 0.04, "bulk_over_shear_modulus": 1.94, "young_moduli_along_x_y_z_GPa": [113, 115, 125], "linear_compressibilities_along_x_y_z_per_TPa": [3.47, 3.97, 3.55], "longitudinal_sound_speed_km_per_s": 5.65, "transverse_sound_speed_km_per_s": 3.12, "mean_sound_speed_km_per_s": 3.48, "debye_temperature_K": 411, "minimum_lattice_thermal_conductivity_W_per_m_K": 1.0}, "structure": {"cell": {"a": 5.329, "b": 12.132, "c": 7.968, "beta": 110.73}, "sites": [["Pr", "2a", 0.1115, 0, 0.0802], ["Pr", "2a", 0.1755, 0.4775, 0.4697], ["Pr", "2a", 0.3562, 0.7539, 0.7977], ["Si", "2a", 0.2208, 0.1629, 0.4351], ["Si", "2a", 0.4303, 0.0507, 0.8166], ["O", "2a", 0.0445, 0.5943, 0.6925], ["O", "2a", 0.129, 0.289, 0.4026], ["O", "2a", 0.2238, 0.9479, 0.8035], ["O", "2a", 0.2559, 0.1224, 0.638], ["O", "2a", 0.2834, 0.5132, 0.1929], ["O", "2a", 0.4429, 0.112, -0.002], ["O", "2a", 0.47, 0.1253, 0.3759], ["Cl", "2a", 0.0152, 0.755, 0.0048], ["Cl", "2a", 0.2871, 0.8781, 0.4425], ["Cl", "2a", 0.3754, 0.3817, 0.8332]], "relaxed_in": "r²SCAN", "starting_structure": "a measured one from the Crystallography Open Database"}, "ground_state": {"method": "r²SCAN", "program": "our DFT code", "energy_above_hull_meV_per_atom": 1, "magnetic_order_without_4f_moments": "none"}, "run_times": {"this_property": ["Our DFT code, r²SCAN relaxation in a fixed cell for the elastic constants, 9 runs (30 atoms, 40 k-points): from 28 s (3 steps) to 74 s (6 steps) on 16 vCPUs, summing to 7.8 min."]}}